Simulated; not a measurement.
{"title": "Diffusion of Al through MoSi₂, by Si vacancies", "series": ["Al in silicides, on a non-metal's site", "Guests in MoSi₂, on the Si site"], "method": "Plane-wave PAW DFT in our DFT code, in a neutral periodic cell of the ideal crystal, of fixed size, at 0 K, with no zero-point energy or spin–orbit coupling. The learned potential PET-OMat-S 1.0 proposed starting structures, and gives none of the values. r²SCAN relaxed them with quicker settings: a 2×2×2 k-mesh, a smearing of 0.2 eV, coarser grids, larger cores for a host's late metals, and plane waves that fade out around 390 eV. r²SCAN's energies are single points at those structures, on a 5×5×5 mesh (interpolated from a coarser one) with that cutoff at 450 eV and a search for lower electronic and magnetic states, and are extrapolated from a smearing of 0.1 eV to none. PBEsol, RPBE and optB86b-vdW gave single points on the coarse mesh, with spin only where r²SCAN has moments and with those structures stretched to each one's own lattice, and take r²SCAN's correction for the mesh.", "search": "The potential found 20 forms and tried 43 paths between them. r²SCAN then made 11 relaxations, screened the saddles that could matter by single points, and made 4 climbing-image elastic bands, from bent starts. No saddle's vibrations were calculated. The search allows one vacancy, within 4.7 Å of the guest, and at most one host atom on a wrong site, so it leaves out clusters of vacancies. This is diffusion through the perfect lattice, while in a real film grain boundaries are often much faster.", "definitions": "The migration barrier is the highest saddle of the lowest path found on which the guest can travel without end, over the defect's lowest form. The pair has to travel as a whole, so the vacancy must also get round the guest, or leave it and come back. A binding energy is positive where the two attract. The activation energies are the highest saddle over the lone guest on its site, with and without the cost of making the vacancy, and hold at low temperature while few guests are paired. But where a vacancy costs less than the binding energy, most guests on these sites are paired in equilibrium, so the one with equilibrium vacancies counts from the pair, and equals the migration barrier. Clusters aren't allowed for. A guest that prefers another sort of site has to pay that difference too. A removed host atom goes to a reservoir at either of two limits. Each is where the host meets that pure element (body-centred cubic Mo; diamond-cubic Si) or, if that comes first, where the other element's vacancies cost nothing. Each method has its own limits, which are named as in r²SCAN. These are outer bounds, which ignore antisites, the host's other compounds and any that the guest would form. A relaxation volume is by how much the defect would swell the crystal at a fixed shape (which the bulk modulus also assumes), and directions are on the conventional cell's three axes.", "known_errors": "Against measurements, the main method's activation energies with equilibrium vacancies, taken at a pure element's chemical potential or midway between the two and not at these records' narrower limits, were 51% off on average (2.25 eV, and at worst 101% too high, for Mo in MoSi₂) for 10 cases in TiC, ZrC, NbC, NiAl, MoSi₂, TiSi₂, CoSi₂ and TiN, and 9 were too high. That misses our mark for the values. The other functionals erred alike. The cell's size and the search's limits explain a part. The rest, which wasn't tested, is probably that real samples are off stoichiometry, and diffuse by clusters of defects or along boundaries. So diffusion in a real film may be many decades faster. The barrier wasn't checked apart from the other terms. In tests, a final mesh 1.6 times as dense moved 9 barriers by 0.01 eV on average (0.4% of their size, and 0.03 eV at most), and 21 vacancies' formation energies by 0.03 eV on average (1.4% of their size, and 0.13 eV at most). Cells of twice the size moved 14 barriers by 0.09 eV on average (3.0% of their size, and 0.39 eV at most), and 12 vacancies' formation energies by 0.07 eV on average (2.3% of their size, and 0.29 eV at most). VASP in our DFT code's place moved 7 barriers by 0.01 eV on average (0.3% of their size, and 0.02 eV at most), and 4 vacancies' formation energies by 0.01 eV on average (0.3% of their size, and 0.02 eV at most). The search can miss a lower path or form. Of 53 routes that a test searched again, twice as hard and with other potentials, 4 ended with a saddle or a resting form over 0.1 eV lower, and 2 with one that much higher, by up to 23% of the barrier. Binding energies are less sure in proportion. The denser mesh moved 7 of them by 0.03 eV on average (9% of their size, and 0.06 eV at most), and the larger cells moved 10 by 0.04 eV (10%, and 0.14 eV at most).", "doubts": ["Some of these results are doubtful; see the notes after them."], "host": {"name": "MoSi₂", "structure": "tetragonal MoSi₂ type", "space_group": "I4/mmm (139)", "r²SCAN lattice constants, Å": [3.202, 3.202, 7.819], "r²SCAN bulk modulus, GPa": 219, "supercell": "192 sites, at least 15.01 Å from their images", "formation energy, eV per atom": {"r²SCAN": -0.47, "PBEsol": -0.6, "RPBE": -0.46, "optB86b-vdW": -0.46}, "r²SCAN mean Bader charges, e": {"Mo": 0.15, "Si": -0.08}, "r²SCAN chemical potentials, in eV from the pure elements'": {"Mo-rich": {"Si": -0.71}, "Si-rich": {"Mo": -1.41}}}, "values": {"migration barrier, eV": {"r²SCAN": 0.56, "PBEsol": 0.58, "RPBE": 0.52, "optB86b-vdW": 0.51}, "binding energy of the lowest pair, eV": {"PBEsol": -0.13, "RPBE": -0.14, "optB86b-vdW": -0.15}, "activation energy at a fixed concentration of vacancies, eV": {"r²SCAN": 0.77, "PBEsol": 0.71, "RPBE": 0.67, "optB86b-vdW": 0.66}, "r²SCAN binding energy of a pair 4.52 Å apart, partly with the quicker settings, eV": -0.28, "the path's highest hop that moves the guest": {"in which": "the guest moves 2.19 Å", "its top over the lowest pair, eV": {"r²SCAN": 0.51, "PBEsol": 0.48, "RPBE": 0.45, "optB86b-vdW": 0.44}}, "directions": "That barrier is for travel within the (0 0 1) plane or any equivalent. A vacancy that goes further than 4.7 Å from the guest wasn't tried, and might open more directions at that barrier.", "migration barrier in all three dimensions (an upper bound), eV": {"r²SCAN": 1.94, "PBEsol": 1.75, "RPBE": 1.7, "optB86b-vdW": 1.63}}, "rates": {"about": "Each is log₁₀ of a rate in s⁻¹, as ν exp(−E/kT) with that functional's energy. ν is 4.3 THz, the frequency in a sine-shaped well of the limiting hop's r²SCAN height, length and mass. That leaves out the entropy and the number of equivalent hops, which can add two or more decades, and an error of 0.1 eV is 0.75 decades at 400 °C.", "one pair's passages over the highest saddle": {"100 °C": {"r²SCAN": 5.1, "PBEsol": 4.8, "RPBE": 5.6, "optB86b-vdW": 5.8}, "400 °C": {"r²SCAN": 8.5, "PBEsol": 8.3, "RPBE": 8.7, "optB86b-vdW": 8.8}, "800 °C": {"r²SCAN": 10.0, "PBEsol": 9.9, "RPBE": 10.2, "optB86b-vdW": 10.3}}}, "the lowest form, in r²SCAN": {"form": "The guest is on a site of Si, 0.22 Å from its centre. Empty site: Si (2.4 Å from the guest).", "guest's nearest atoms' distances, Å": {"Si": [2.56, 2.56, 2.65, 2.73, 2.92, 2.92, 3.31, 3.31], "Mo": [2.6, 2.63, 2.7, 2.7, 2.85]}, "guest's Bader charge, e": 1.86, "guest's Bader volume, Å³": 6.2, "guest's moment, μB": 0.0, "relaxation volume, Å³": -0.1, "atoms around the guest (x y z from it, Å)": "Si 1.69 1.45 1.27; Si -1.45 -1.69 1.27; Mo -1.49 1.49 -1.51; Mo 0.20 -0.20 2.62; Si 0.14 -0.14 -2.64; Mo -1.48 -1.77 -1.41; Mo 1.77 1.48 -1.41; Si 1.72 -1.72 1.24; Mo 1.76 -1.76 -1.39; Si -2.92 -0.02 -0.04; Si 0.02 2.92 -0.04; Si 3.30 -0.13 -0.08; Si 0.13 -3.30 -0.08"}, "the highest saddle, in r²SCAN": {"on a hop in which": "an atom of Si moves 2.27 Å", "that atom's nearest atoms' distances, Å": {"Mo": [2.36, 2.39], "Al": [2.57], "Si": [2.59, 2.59, 2.62]}, "guest's nearest atoms' distances, Å": {"Si": [2.57, 2.57, 2.59, 2.62, 2.64, 3.1, 3.17, 3.21], "Mo": [2.65, 2.66, 2.68, 2.68, 2.69]}, "guest's Bader charge, e": 1.93, "guest's Bader volume, Å³": 5.5, "guest's moment, μB": 0.0, "relaxation volume, Å³": 1.5, "atoms around the guest (x y z from it, Å)": "Si -1.57 -1.54 1.33; Si -0.81 2.33 0.70; Si 0.04 0.01 -2.59; Si 1.63 -1.59 1.31; Si 1.61 1.64 1.30; Mo -1.59 -1.63 -1.35; Mo 0.06 -0.02 2.65; Mo -1.63 1.59 -1.41; Mo 1.66 -1.63 -1.34; Mo 1.68 1.60 -1.36; Si -3.10 0.04 0.00; Si 0.02 -3.17 -0.02; Si 3.21 0.01 -0.02"}, "path": {"about": "Energies here are r²SCAN's with the quicker settings, over form A, which is the lowest with the final ones. These hops can be repeated without end, and each round advances the guest by 1.6 Å along [0 1 0] on average.", "forms": {"A": {"energy, eV": 0.0, "form": "The guest is on a site of Si, 0.22 Å from its centre. Empty site: Si (2.4 Å from the guest)."}, "B": {"energy, eV": 0.17, "form": "The guest is on a site of Si, 0.05 Å from its centre. Empty site: Si (3.2 Å from the guest)."}}, "hops": [{"from": "A", "to": "B", "in which": "an atom of Si moves 2.27 Å", "top, eV": 0.57}, {"from": "B", "to": "A", "in which": "an atom of Si moves 2.27 Å", "top, eV": 0.57}, {"from": "A", "to": "A", "in which": "the guest moves 2.19 Å", "top, eV": 0.51}]}, "notes_on_the_results": {"doubts": ["In r²SCAN the guest and a vacancy on the Si sites still repel by 0.28 eV when 4.52 Å apart. If that comes from the cell's size, that site's solution, binding and activation energies are off by up to as much."]}, "run_times": ["r²SCAN relaxation of the perfect supercell, in our DFT code (192 atoms): 129 s on 16 vCPUs (AMD EPYC).", "r²SCAN single points at the full cutoff, on the fine mesh with a search for lower electronic states, and on the coarse mesh, in our DFT code, 8 runs (191 to 192 atoms): 657 to 1,054 s each on 32 vCPUs (AMD EPYC).", "single points in PBEsol, RPBE, optB86b-vdW, in our DFT code, 4 runs (191 to 192 atoms): 216 to 2,279 s each on 8 vCPUs (AMD EPYC).", "relaxations of a reference crystal or molecule in each functional, in our DFT code, 8 runs (1 to 8 atoms): 5 to 59 s each on 8 vCPUs (AMD EPYC).", "a search for forms and paths with the learned potential PET-OMat-S 1.0, which only proposes structures (191 atoms): 916 s on 8 vCPUs (AMD EPYC).", "a stretch of the search for the lowest path, which is many r²SCAN relaxations and elastic bands, in our DFT code, 2 runs (191 atoms): 1,263 to 2,731 s each on 16 vCPUs (AMD EPYC).", "a search for single sites' forms with the learned potential PET-OMat-S 1.0, which only proposes structures, 2 runs (191 to 192 atoms): 57 to 585 s each on 4 vCPUs (AMD EPYC, Intel Xeon).", "r²SCAN relaxations of one site, in our DFT code, 2 runs (191 to 192 atoms): 144 to 169 s each on 8 vCPUs (AMD EPYC)."]}